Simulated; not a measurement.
{"material": "amorphous La₀.₆Sc₀.₄O₁.₅ on SiGe", "family": "amorphous insulators on silicon, germanium and other cubic channels", "design": {"channel": "SiGe", "host": "La", "guest": "Sc", "share": 0.4, "nitrogen": 0}, "what": "one periodic stack of amorphous La₀.₆Sc₀.₄O₁.₅ and SiGe(001), with two interfaces", "formula": "La26Sc18Ge44O82Si44", "method": "A stack is periodic, with two abrupt interfaces on SiGe(001), and has no native oxide, interlayer, hydrogen or fixed charge. The insulator has just enough extra anions to take the electrons of the faces' cut bonds. The channel is an unstrained, ordered cell of eight atoms, and not a random alloy. The insulator was melted and quenched between the faces by the learned potential PET-MAD, with every mass set to 25 u, under restraints that keep the channel whole, its back bonds free of anions, the anions apart and the film unpolarised. Then r²SCAN relaxed it for up to about eight steps at one k-point, with the channel's inner planes held, and lined up the two sides by the potentials at their atoms. The insulator's edges are medians over 6 cells of the glass alone, which PET-MAD quenched and r²SCAN relaxed. They are from PBE0 with 1/ε∞ of exact exchange, in one snapshot of PET-MAD's zero-point and 300 K vibrations. The channel's edges are HSE06's at r²SCAN's lattice, with the valence edge raised as spin–orbit coupling raises r²SCAN's. The code is our DFT code, but for the channel's lattice and spin–orbit shift and the glass's ε∞, which are VASP's.", "check_against_measurements": {"summary": "This method failed its check, against internal photoemission from one group on 12 channels and photoemission from seven groups on silicon. Between channels, a change in the insulator's conduction edge over the channel's valence edge was 0.68 eV off (root mean square), where 0.5 was allowed and predicting no change gives 0.70. A change of insulator was 0.69 eV off for electrons, against 0.64, and 0.87 for holes, against 0.92. Without silica, both were about twice as far off as predicting no change. Against internal photoemission, the conduction edges of insulators other than silica lay 0.5 eV too low on silicon, on average, and 0.5 eV too high on germanium. Barriers for holes were 0.7 eV too high on average, and Al₂O₃'s and HfO₂'s on silicon 0.9 to 2.3 eV too high. Nine of the alloy channels weren't compared, SiGe among them. The channel's gap, which the barrier for electrons subtracts, is unchecked, as are the density, the permittivity and the bonds.", "properties": {}}, "caveats": ["The potential feels no long-range field, and it sets where the ions near the interface end up, and so the interface's dipole. Melting eight pairs again in r²SCAN moved their mean barriers by up to 0.7 eV, and the standard errors leave that out.", "A stack has a gap if r²SCAN gives it over 0.3 eV at its one k-point. The others are averaged in, and the mean is unsound if they are the majority.", "By our own rule, a cell is partly crystallised if its cations' strongest Bragg peak is over half a perfect crystal's. Glassy ones have 0.15 to 0.4 of it, and some lie between.", "The hybrid's gaps of these glasses can miss those of real films by about 2 eV either way. Silica's is 9.9 eV against a measured 8.9 (Afanas'ev and Stesmans, 2000)."], "this_stack": {"electron_barrier_ev": 2.28, "hole_barrier_ev": 2.214, "r2scan_gap_at_one_k_point_ev": 0.2}, "mean_of_all_stacks": {"electron_barrier_ev": 2.209, "hole_barrier_ev": 2.282, "percent_with_a_gap": 70.0}, "partly_crystallised": false, "strongest_bragg_peak_of_the_cations": 0.206, "mean_atom_of_the_channel_faces": {"bonds_to_insulator_anions": 2.0, "bonds_to_insulator_cations": 0.0, "bonds_along_the_face": 0.0, "share_with_under_four_bonds": 0.062}, "largest_force_left_ev_angstrom": 0.179, "quench_ps": 13.8, "structure_from_learned_potential": {"lattice_angstrom": [[11.106, 0.0, 0.0], [0.0, 11.106, 0.0], [0.0, 0.0, 31.979]], "sites_fractional": [["Si", 0.9836, 0.9843, 0.4314], ["Ge", 0.2741, 0.2706, 0.4365], ["Si", 0.0296, 0.5247, 0.434], ["Ge", 0.2399, 0.7489, 0.4436], ["Si", 0.5362, 0.0137, 0.4415], ["Ge", 0.733, 0.2402, 0.4355], ["Si", 0.4679, 0.4981, 0.4327], ["Ge", 0.779, 0.7575, 0.4332], ["Si", 0.1262, 0.3758, 0.3918], ["Ge", 0.3909, 0.1202, 0.3956], ["Si", 0.1277, 0.8728, 0.3923], ["Ge", 0.3651, 0.638, 0.3901], ["Si", 0.6141, 0.3811, 0.3932], ["Ge", 0.8774, 0.1289, 0.3902], ["Si", 0.6249, 0.8726, 0.3937], ["Ge", 0.8893, 0.6211, 0.3882], ["Si", 0.0042, 0.252, 0.3481], ["Ge", 0.2509, 0.0037, 0.3502], ["Si", 0.0077, 0.7528, 0.3466], ["Ge", 0.2475, 0.5018, 0.3472], ["Si", 0.5031, 0.25, 0.3486], ["Ge", 0.746, 0.0002, 0.3482], ["Si", 0.5033, 0.7509, 0.3487], ["Ge", 0.7463, 0.4997, 0.3488], ["Si", 0.1223, 0.125, 0.3039], ["Ge", 0.3778, 0.375, 0.3039], ["Si", 0.1223, 0.625, 0.3039], ["Ge", 0.3778, 0.875, 0.3039], ["Si", 0.6223, 0.125, 0.3039], ["Ge", 0.8778, 0.375, 0.3039], ["Si", 0.6223, 0.625, 0.3039], ["Ge", 0.8778, 0.875, 0.3039], ["Si", 0.0027, 0.0, 0.2605], ["Ge", 0.2472, 0.25, 0.2605], ["Si", 0.0027, 0.5, 0.2605], ["Ge", 0.2472, 0.75, 0.2605], ["Si", 0.5027, 0.0, 0.2605], ["Ge", 0.7472, 0.25, 0.2605], ["Si", 0.5027, 0.5, 0.2605], ["Ge", 0.7472, 0.75, 0.2605], ["Si", 0.1223, 0.375, 0.2171], ["Ge", 0.3778, 0.125, 0.2171], ["Si", 0.1223, 0.875, 0.2171], ["Ge", 0.3778, 0.625, 0.2171], ["Si", 0.6223, 0.375, 0.2171], ["Ge", 0.8778, 0.125, 0.2171], ["Si", 0.6223, 0.875, 0.2171], ["Ge", 0.8778, 0.625, 0.2171], ["Si", 0.0027, 0.25, 0.1736], ["Ge", 0.2472, 0.0, 0.1736], ["Si", 0.0027, 0.75, 0.1736], ["Ge", 0.2472, 0.5, 0.1736], ["Si", 0.5027, 0.25, 0.1736], ["Ge", 0.7472, 0.0, 0.1736], ["Si", 0.5027, 0.75, 0.1736], ["Ge", 0.7472, 0.5, 0.1736], ["Si", 0.1223, 0.125, 0.1302], ["Ge", 0.3778, 0.375, 0.1302], ["Si", 0.1223, 0.625, 0.1302], ["Ge", 0.3778, 0.875, 0.1302], ["Si", 0.6223, 0.125, 0.1302], ["Ge", 0.8778, 0.375, 0.1302], ["Si", 0.6223, 0.625, 0.1302], ["Ge", 0.8778, 0.875, 0.1302], ["Si", 0.0013, 0.0034, 0.0859], ["Ge", 0.2465, 0.2494, 0.0834], ["Si", 0.0039, 0.4989, 0.0831], ["Ge", 0.2553, 0.7443, 0.0871], ["Si", 0.5066, 0.9984, 0.0867], ["Ge", 0.7506, 0.2454, 0.0877], ["Si", 0.5108, 0.4946, 0.0851], ["Ge", 0.754, 0.7441, 0.0837], ["Si", 0.1242, 0.3756, 0.0369], ["Ge", 0.3879, 0.1258, 0.0418], ["Si", 0.1243, 0.8693, 0.0457], ["Ge", 0.3995, 0.6296, 0.0427], ["Si", 0.6274, 0.3619, 0.0407], ["Ge", 0.903, 0.1557, 0.0436], ["Si", 0.6376, 0.884, 0.0432], ["Ge", 0.8834, 0.621, 0.0343], ["Si", 0.0196, 0.2917, 0.977], ["Ge", 0.2749, 0.9702, 0.004], ["Si", 0.0403, 0.735, 0.9961], ["Ge", 0.2536, 0.5254, 0.9995], ["Si", 0.5269, 0.2233, 0.9948], ["Ge", 0.7529, 0.0389, 0.0049], ["Si", 0.5117, 0.7713, 0.9989], ["Ge", 0.767, 0.4599, 0.9912], ["Sc", 0.996, 0.5838, 0.5296], ["O", 0.7721, 0.0726, 0.8225], ["La", 0.699, 0.9695, 0.8923], ["O", 0.8863, 0.3588, 0.9673], ["La", 0.1724, 0.4213, 0.6101], ["O", 0.9632, 0.81, 0.661], ["O", 0.7909, 0.1541, 0.6275], ["La", 0.9789, 0.6199, 0.6941], ["O", 0.832, 0.3244, 0.8406], ["O", 0.2502, 0.9851, 0.9483], ["O", 0.1639, 0.5527, 0.5453], ["O", 0.3339, 0.37, 0.884], ["Sc", 0.5061, 0.378, 0.9019], ["La", 0.2448, 0.1938, 0.9204], ["Sc", 0.7919, 0.6202, 0.5982], ["Sc", 0.2863, 0.5624, 0.8935], ["La", 0.1529, 0.2178, 0.7165], ["O", 0.0978, 0.0607, 0.8879], ["La", 0.4993, 0.3253, 0.7359], ["O", 0.6927, 0.4891, 0.9424], ["O", 0.1804, 0.6977, 0.7066], ["O", 0.7352, 0.2883, 0.7545], ["Sc", 0.6892, 0.2309, 0.8143], ["O", 0.189, 0.2032, 0.6454], ["O", 0.1374, 0.6327, 0.9833], ["O", 0.4875, 0.9585, 0.4838], ["O", 0.9715, 0.47, 0.4761], ["Sc", 0.2521, 0.3455, 0.8262], ["O", 0.2928, 0.3332, 0.764], ["O", 0.5242, 0.9273, 0.6178], ["O", 0.841, 0.6316, 0.885], ["O", 0.6064, 0.7925, 0.7692], ["La", 0.4937, 0.9659, 0.7429], ["O", 0.458, 0.244, 0.6706], ["Sc", 0.3915, 0.8706, 0.9225], ["O", 0.8098, 0.6019, 0.7521], ["O", 0.629, 0.3501, 0.6082], ["O", 0.1106, 0.6183, 0.6306], ["La", 0.8461, 0.0588, 0.7391], ["O", 0.2598, 0.7592, 0.7913], ["La", 0.8809, 0.9266, 0.5272], ["O", 0.7852, 0.2947, 0.4837], ["O", 0.5476, 0.3306, 0.5193], ["La", 0.9086, 0.4221, 0.7745], ["O", 0.0652, 0.2869, 0.5702], ["O", 0.4094, 0.9477, 0.8099], ["O", 0.3957, 0.5937, 0.6068], ["O", 0.3024, 0.0303, 0.7097], ["O", 0.9073, 0.8695, 0.749], ["O", 0.019, 0.9492, 0.5801], ["Sc", 0.1381, 0.6484, 0.8191], ["Sc", 0.5239, 0.7313, 0.6114], ["O", 0.5873, 0.4515, 0.685], ["La", 0.2023, 0.9425, 0.8234], ["O", 0.3085, 0.4754, 0.6743], ["O", 0.3563, 0.3579, 0.5833], ["O", 0.8149, 0.9925, 0.9561], ["La", 0.281, 0.5489, 0.7435], ["La", 0.6917, 0.5009, 0.5097], ["O", 0.001, 0.078, 0.692], ["O", 0.0644, 0.565, 0.7719], ["O", 0.6723, 0.0041, 0.7051], ["O", 0.4591, 0.2722, 0.9534], ["La", 0.0009, 0.1289, 0.6124], ["La", 0.9449, 0.4419, 0.8923], ["Sc", 0.2829, 0.6778, 0.6535], ["O", 0.9014, 0.9196, 0.8867], ["O", 0.7732, 0.6944, 0.483], ["La", 0.1237, 0.8995, 0.706], ["O", 0.242, 0.2399, 0.4897], ["La", 0.9752, 0.1462, 0.8398], ["O", 0.2834, 0.5334, 0.8272], ["La", 0.464, 0.7082, 0.82], ["La", 0.8116, 0.7663, 0.7976], ["O", 0.3927, 0.8582, 0.9887], ["La", 0.3683, 0.607, 0.5345], ["Sc", 0.4537, 0.1047, 0.8395], ["O", 0.5125, 0.5695, 0.4737], ["O", 0.6298, 0.126, 0.9802], ["Sc", 0.513, 0.946, 0.5481], ["O", 0.6927, 0.736, 0.6391], ["O", 0.3699, 0.3982, 0.4485], ["O", 0.6395, 0.1145, 0.4518], ["O", 0.8808, 0.8847, 0.4465], ["O", 0.8831, 0.1329, 0.5436], ["O", 0.0226, 0.0474, 0.4744], ["O", 0.0706, 0.0739, 0.7822], ["La", 0.3656, 0.0849, 0.6381], ["O", 0.0308, 0.7892, 0.8326], ["O", 0.8431, 0.5248, 0.6492], ["Sc", 0.3922, 0.2622, 0.5327], ["O", 0.6919, 0.9725, 0.5563], ["O", 0.928, 0.7242, 0.5653], ["O", 0.4521, 0.7287, 0.6752], ["O", 0.8621, 0.494, 0.5549], ["O", 0.2136, 0.8516, 0.6391], ["O", 0.0982, 0.5967, 0.883], ["Sc", 0.9956, 0.9901, 0.9369], ["Sc", 0.9763, 0.7477, 0.8904], ["O", 0.4792, 0.9989, 0.8935], ["O", 0.5573, 0.7553, 0.9498], ["O", 0.566, 0.2496, 0.8624], ["O", 0.0138, 0.8083, 0.9524], ["O", 0.4843, 0.5545, 0.7617], ["O", 0.6329, 0.6147, 0.5683], ["O", 0.0748, 0.3401, 0.8352], ["O", 0.3256, 0.5119, 0.9511], ["O", 0.0938, 0.3457, 0.9356], ["O", 0.1152, 0.6335, 0.4504], ["La", 0.6849, 0.2025, 0.5576], ["O", 0.5211, 0.552, 0.8794], ["Sc", 0.6541, 0.6425, 0.9061], ["La", 0.7585, 0.3416, 0.6629], ["La", 0.7217, 0.9454, 0.6377], ["O", 0.4386, 0.7847, 0.5552], ["O", 0.9947, 0.3638, 0.713], ["Sc", 0.0575, 0.7917, 0.61], ["Sc", 0.4689, 0.4099, 0.6342], ["La", 0.0053, 0.2539, 0.5046], ["O", 0.6497, 0.7834, 0.8637], ["La", 0.6164, 0.6473, 0.7112], ["O", 0.2871, 0.16, 0.8444], ["O", 0.5336, 0.1523, 0.7831], ["O", 0.0393, 0.1481, 0.9671], ["O", 0.3277, 0.7486, 0.884], ["O", 0.4516, 0.1143, 0.5619]]}, "structure_after_r2scan": {"lattice_angstrom": [[11.106, 0.0, 0.0], [0.0, 11.106, 0.0], [0.0, 0.0, 31.979]], "sites_fractional": [["Si", 0.98, 0.9845, 0.4338], ["Ge", 0.2662, 0.2696, 0.4377], ["Si", 0.0271, 0.5193, 0.4347], ["Ge", 0.2345, 0.7483, 0.4447], ["Si", 0.5304, 0.0142, 0.4431], ["Ge", 0.7259, 0.2422, 0.437], ["Si", 0.4599, 0.4993, 0.4329], ["Ge", 0.7839, 0.7499, 0.4371], ["Si", 0.1219, 0.3725, 0.3912], ["Ge", 0.3852, 0.1195, 0.3963], ["Si", 0.1248, 0.8745, 0.3919], ["Ge", 0.3616, 0.6427, 0.3888], ["Si", 0.6108, 0.3827, 0.3929], ["Ge", 0.8733, 0.1294, 0.391], ["Si", 0.624, 0.8682, 0.3966], ["Ge", 0.8873, 0.618, 0.3883], ["Si", 0.0011, 0.2492, 0.3479], ["Ge", 0.2491, 0.0025, 0.3499], ["Si", 0.0058, 0.7527, 0.3475], ["Ge", 0.2463, 0.5003, 0.3478], ["Si", 0.5001, 0.2485, 0.3496], ["Ge", 0.744, 0.9966, 0.3499], ["Si", 0.5044, 0.7513, 0.3488], ["Ge", 0.7446, 0.4983, 0.3486], ["Si", 0.1223, 0.125, 0.3039], ["Ge", 0.3778, 0.375, 0.3039], ["Si", 0.1223, 0.625, 0.3039], ["Ge", 0.3778, 0.875, 0.3039], ["Si", 0.6223, 0.125, 0.3039], ["Ge", 0.8778, 0.375, 0.3039], ["Si", 0.6223, 0.625, 0.3039], ["Ge", 0.8778, 0.875, 0.3039], ["Si", 0.0027, 0.0, 0.2605], ["Ge", 0.2472, 0.25, 0.2605], ["Si", 0.0027, 0.5, 0.2605], ["Ge", 0.2472, 0.75, 0.2605], ["Si", 0.5027, 0.0, 0.2605], ["Ge", 0.7472, 0.25, 0.2605], ["Si", 0.5027, 0.5, 0.2605], ["Ge", 0.7472, 0.75, 0.2605], ["Si", 0.1223, 0.375, 0.2171], ["Ge", 0.3778, 0.125, 0.2171], ["Si", 0.1223, 0.875, 0.2171], ["Ge", 0.3778, 0.625, 0.2171], ["Si", 0.6223, 0.375, 0.2171], ["Ge", 0.8778, 0.125, 0.2171], ["Si", 0.6223, 0.875, 0.2171], ["Ge", 0.8778, 0.625, 0.2171], ["Si", 0.0027, 0.25, 0.1736], ["Ge", 0.2472, 0.0, 0.1736], ["Si", 0.0027, 0.75, 0.1736], ["Ge", 0.2472, 0.5, 0.1736], ["Si", 0.5027, 0.25, 0.1736], ["Ge", 0.7472, 0.0, 0.1736], ["Si", 0.5027, 0.75, 0.1736], ["Ge", 0.7472, 0.5, 0.1736], ["Si", 0.1223, 0.125, 0.1302], ["Ge", 0.3778, 0.375, 0.1302], ["Si", 0.1223, 0.625, 0.1302], ["Ge", 0.3778, 0.875, 0.1302], ["Si", 0.6223, 0.125, 0.1302], ["Ge", 0.8778, 0.375, 0.1302], ["Si", 0.6223, 0.625, 0.1302], ["Ge", 0.8778, 0.875, 0.1302], ["Si", 0.9975, 0.0045, 0.0868], ["Ge", 0.2437, 0.2511, 0.0846], ["Si", 0.004, 0.4988, 0.0842], ["Ge", 0.2528, 0.7463, 0.0872], ["Si", 0.5029, 0.9995, 0.0871], ["Ge", 0.7463, 0.2492, 0.0882], ["Si", 0.5067, 0.4979, 0.0862], ["Ge", 0.7524, 0.7455, 0.0846], ["Si", 0.121, 0.3743, 0.0374], ["Ge", 0.3787, 0.1251, 0.0428], ["Si", 0.1163, 0.8688, 0.0465], ["Ge", 0.3948, 0.6298, 0.0429], ["Si", 0.6192, 0.366, 0.0421], ["Ge", 0.8968, 0.1543, 0.0445], ["Si", 0.6332, 0.8836, 0.0438], ["Ge", 0.8819, 0.6204, 0.037], ["Si", 0.0048, 0.2826, 0.9818], ["Ge", 0.2627, 0.9707, 0.0052], ["Si", 0.034, 0.7316, 0.9976], ["Ge", 0.2501, 0.5234, 0.0003], ["Si", 0.5161, 0.2267, 0.9975], ["Ge", 0.7429, 0.042, 0.007], ["Si", 0.5017, 0.7756, 0.0006], ["Ge", 0.7652, 0.4641, 0.9965], ["Sc", 0.9489, 0.5951, 0.529], ["O", 0.7425, 0.0679, 0.828], ["La", 0.6744, 0.967, 0.8947], ["O", 0.8702, 0.3493, 0.9742], ["La", 0.15, 0.4368, 0.6094], ["O", 0.9133, 0.8172, 0.6599], ["O", 0.7789, 0.146, 0.6337], ["La", 0.9362, 0.6406, 0.6977], ["O", 0.8029, 0.3177, 0.8444], ["O", 0.2319, 0.9781, 0.95], ["O", 0.1211, 0.5758, 0.5459], ["O", 0.2981, 0.3669, 0.8867], ["Sc", 0.468, 0.3764, 0.903], ["La", 0.214, 0.1857, 0.921], ["Sc", 0.7607, 0.6114, 0.6033], ["Sc", 0.2462, 0.5598, 0.8964], ["La", 0.1378, 0.212, 0.7172], ["O", 0.067, 0.0536, 0.8892], ["La", 0.4711, 0.3189, 0.7414], ["O", 0.7135, 0.5118, 0.9468], ["O", 0.1445, 0.6953, 0.7089], ["O", 0.6863, 0.3023, 0.7618], ["Sc", 0.6577, 0.2264, 0.8194], ["O", 0.1696, 0.1956, 0.6464], ["O", 0.137, 0.6356, 0.9844], ["O", 0.4801, 0.966, 0.4862], ["O", 0.9679, 0.4693, 0.4769], ["Sc", 0.2196, 0.3413, 0.8286], ["O", 0.2616, 0.3289, 0.7669], ["O", 0.497, 0.9135, 0.6198], ["O", 0.8156, 0.6248, 0.8776], ["O", 0.5754, 0.7857, 0.7709], ["La", 0.4729, 0.9636, 0.7458], ["O", 0.4284, 0.2248, 0.6758], ["Sc", 0.3728, 0.8621, 0.9246], ["O", 0.7803, 0.6069, 0.7549], ["O", 0.6019, 0.3292, 0.6131], ["O", 0.073, 0.6257, 0.6343], ["La", 0.8349, 0.0683, 0.7343], ["O", 0.2291, 0.7492, 0.792], ["La", 0.8613, 0.9256, 0.5291], ["O", 0.7725, 0.2994, 0.4851], ["O", 0.5302, 0.3133, 0.522], ["La", 0.8685, 0.4182, 0.7783], ["O", 0.0464, 0.2898, 0.5721], ["O", 0.3836, 0.9375, 0.8134], ["O", 0.3352, 0.6148, 0.6062], ["O", 0.2779, 0.0227, 0.7152], ["O", 0.8874, 0.8705, 0.7504], ["O", 0.003, 0.9446, 0.5785], ["Sc", 0.1072, 0.6373, 0.8185], ["Sc", 0.4903, 0.7221, 0.6133], ["O", 0.552, 0.4392, 0.6874], ["La", 0.1779, 0.9311, 0.8263], ["O", 0.2738, 0.4557, 0.6751], ["O", 0.3362, 0.3707, 0.5825], ["O", 0.7992, 0.9992, 0.9573], ["La", 0.2524, 0.5421, 0.7413], ["La", 0.6555, 0.4862, 0.5163], ["O", 0.9925, 0.0613, 0.6906], ["O", 0.0387, 0.5476, 0.771], ["O", 0.6529, 0.001, 0.7072], ["O", 0.4465, 0.2746, 0.9566], ["La", 0.9872, 0.1236, 0.6138], ["La", 0.9117, 0.4331, 0.8963], ["Sc", 0.245, 0.6923, 0.6549], ["O", 0.8731, 0.906, 0.8895], ["O", 0.7937, 0.6873, 0.4877], ["La", 0.1009, 0.8984, 0.715], ["O", 0.2307, 0.2456, 0.4907], ["La", 0.9499, 0.1391, 0.8385], ["O", 0.2533, 0.5298, 0.8313], ["La", 0.4346, 0.6979, 0.8217], ["La", 0.7797, 0.7741, 0.7995], ["O", 0.3826, 0.8616, 0.9916], ["La", 0.3285, 0.6111, 0.5356], ["Sc", 0.4251, 0.0966, 0.8423], ["O", 0.4986, 0.5695, 0.4746], ["O", 0.6195, 0.1298, 0.9841], ["Sc", 0.4918, 0.9427, 0.5515], ["O", 0.6588, 0.7232, 0.6437], ["O", 0.3619, 0.3981, 0.4454], ["O", 0.636, 0.1134, 0.4512], ["O", 0.8807, 0.8811, 0.4476], ["O", 0.8649, 0.1304, 0.5453], ["O", 0.0155, 0.0494, 0.4765], ["O", 0.0541, 0.0612, 0.7826], ["La", 0.3329, 0.056, 0.6406], ["O", 0.0088, 0.7824, 0.8343], ["O", 0.8166, 0.515, 0.6549], ["Sc", 0.3715, 0.2555, 0.5372], ["O", 0.6715, 0.9699, 0.5607], ["O", 0.8857, 0.7261, 0.5711], ["O", 0.4158, 0.7187, 0.6789], ["O", 0.831, 0.4924, 0.5571], ["O", 0.1825, 0.8616, 0.6427], ["O", 0.0662, 0.5888, 0.8856], ["Sc", 0.9738, 0.9818, 0.938], ["Sc", 0.949, 0.7384, 0.8907], ["O", 0.454, 0.9949, 0.8967], ["O", 0.5417, 0.7554, 0.9514], ["O", 0.5314, 0.2447, 0.8652], ["O", 0.9925, 0.7985, 0.9542], ["O", 0.4521, 0.5457, 0.7648], ["O", 0.5983, 0.5977, 0.5748], ["O", 0.0443, 0.3328, 0.8407], ["O", 0.3199, 0.5111, 0.9513], ["O", 0.0711, 0.3415, 0.9394], ["O", 0.1206, 0.6256, 0.446], ["La", 0.6693, 0.1908, 0.5629], ["O", 0.5111, 0.5423, 0.8807], ["Sc", 0.6393, 0.6398, 0.9054], ["La", 0.7309, 0.3305, 0.6686], ["La", 0.7029, 0.9305, 0.6407], ["O", 0.4236, 0.78, 0.5542], ["O", 0.9328, 0.2908, 0.7271], ["Sc", 0.0215, 0.7922, 0.6121], ["Sc", 0.4405, 0.3752, 0.6396], ["La", 0.99, 0.2563, 0.5072], ["O", 0.6212, 0.7826, 0.8656], ["La", 0.5832, 0.637, 0.7135], ["O", 0.2592, 0.1553, 0.847], ["O", 0.5053, 0.1434, 0.7868], ["O", 0.0302, 0.1394, 0.9699], ["O", 0.3004, 0.7419, 0.887], ["O", 0.4202, 0.1066, 0.5681]]}, "definitions": "The barrier for holes is the channel's valence edge less the insulator's, and that for electrons is the insulator's conduction edge less the channel's. By our own rule, the glass's valence edge passes over one filled level for every 20 anions, which in oxides usually puts it 0.2 to 0.7 eV under the highest, and with nitrogen can put it further. Its conduction edge passes over up to as many empty levels that are spread over fewer than ten atoms.", "run_times": ["r²SCAN and HSE06 on the channel's crystal in our DFT code (8 atoms): 40 s on 16 vCPUs (AMD EPYC).", "melt, quench and vibrations of the glass with PET-MAD, 6 runs (100 atoms): 939 to 1,345 s each on 4 vCPUs (Intel Xeon).", "r²SCAN relaxation of the glass in our DFT code, 6 runs (100 atoms): 107 to 653 s each on 16 vCPUs (AMD EPYC, Intel Xeon).", "levels of the glass in our DFT code, once with HSE06 and twice with dielectric-dependent PBE0, 6 runs (100 atoms): 253 to 316 s each on 16 vCPUs (AMD EPYC).", "melt and quench of the insulator on the channel with PET-MAD, 10 runs (214 atoms): 508 to 1,032 s each on 16 vCPUs (AMD EPYC, Intel Xeon).", "r²SCAN relaxation of the stack in our DFT code, 10 runs (214 atoms): 209 to 1,281 s each on 16 vCPUs (AMD EPYC, Intel Xeon)."]}